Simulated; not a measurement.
{"formula": "CrGe", "space_group": "Amm2", "property": "plasma frequency and Fermi velocity", "method": {"name": "r²SCAN", "program": "The DFT code and BoltzTraP2 26.3.1", "known_error": "In our tests on 28 metals, its plasma frequencies missed the measured ones by 13% in the median and were mostly too high, most of all in the magnets Fe and FeSn, at 1.7 and 2.6 times the measured."}, "notes": ["BoltzTraP2 interpolated the bands from 180 irreducible k-points. The sums over the Fermi surface are at 300 K, without spin–orbit coupling. The plasma frequency is Drude's, unscreened. All electrons are taken to have one mean free path λ, which isn't calculated. Correlations that make electrons heavier are left out.", "These are the figures of the magnetic order that is given, and can change much with that order.", "The remaining notes are on the crystal's structure and ground state.", "r²SCAN puts the magnetic metals Cr, Fe and Co too low in energy beside many of their compounds, so one that has been made can seem unstable, most of all where that element is among its competing phases.", "r²SCAN can give a metal moments that are too large, or that the real one lacks, and can choose the wrong order."], "caution": "The crystal's structure or ground state is in some doubt; see the notes after the results.", "values": {"plasma_frequency_eV": 1.85, "rms_fermi_velocity_1e5_m_per_s": 1.89, "resistivity_times_mean_free_path_1e-16_ohm_m2": 33.8, "lowest_plasma_frequency_eV": 1.31, "highest_plasma_frequency_eV": 2.12, "resistivity_times_mean_free_path_along_best_axis_1e-16_ohm_m2": 27.3, "resistivity_times_mean_free_path_along_worst_axis_1e-16_ohm_m2": 59.9}, "structure": {"cell": {"a": 4.158, "b": 9.142, "c": 5.114}, "sites": [["Cr", "2a", 0, 0, 0], ["Cr", "4d", 0, 0.2426, 0.217], ["Ge", "2a", 0, 0, 0.5029], ["Ge", "4e", 0.5, 0.1634, 0.9613]], "relaxed_in": "r²SCAN", "starting_structure": "a calculated one from the Alexandria database"}, "ground_state": {"method": "r²SCAN", "program": "dft", "energy_above_hull_meV_per_atom": 57, "magnetic_order": "antiferromagnetic", "kind_of_order_is_decided_in_this_method": false}, "notes_on_the_results": {"notes": ["The plasma frequency is 2.12 eV along a, 2.02 along b and 1.31 along c, with a root mean square of 1.85. On their own k-mesh, these sums have 0.59 states per eV and atom at the Fermi level.", "The resistivity times λ is 27.3 × 10⁻¹⁶ Ω m² along a, 28.1 along b and 59.9 along c, with a harmonic mean of 33.8.", "The remaining notes are on the crystal's structure and ground state.", "The crystal's relaxation began in space group P6/mmm with 6 atoms in the primitive cell, and didn't keep that symmetry.", "The magnetic order is undecided, since the lowest states are too close to rank with confidence.", "A non-collinear magnetic order, of which none was calculated, is likely to be lower."]}, "run_times": {"this_property": ["r²SCAN single point with band energies, 3 runs (12 atoms, 600 k-points, spin-polarised): from 37 s (bands at 80 k-points) to 86 s (bands at 320 k-points) on 16 vCPUs (AMD EPYC), summing to 2.7 min.", "BoltzTraP2, band interpolation and Boltzmann transport, 2 runs (12 atoms, 14 bands): 5 s (80 irreducible k-points) and 5 s (180 irreducible k-points) on 4 vCPUs (AMD EPYC).", "Together these used 44 vCPU-minutes."]}}